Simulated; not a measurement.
{"formula": "Ag2Au3Sn2", "space_group": "C2/m", "property": "orbital make-up of the electronic states", "method": {"name": "r²SCAN, with Löwdin's projections of the states", "program": "our DFT code", "known_error": "In our tests on 61 crystals, our DFT code and VASP agreed within 0.05 eV on a centre and 1 point on a share nine times in ten, but another choice of orbitals often changes a share by 10 to 60% of itself, and typically moves a centre by 0.1 eV, or by 0.3 for an early metal's d and 0.7 for a metal's p."}, "notes": ["Our DFT code projects the states on free atoms' orbitals, made orthogonal by Löwdin's method, and our own script averages over energy, so counts and shares are approximate.", "A shell's centre is the mean energy of the middle 80% of its filled states, over all its element's atoms, and its marks are the means around their 10% and 90% points. Its count includes its share of the bonds, so a formally empty shell has one too.", "Energies are from the Fermi level, and states are counted down to −12 eV, or −17 for Sn 5s and Sn 5p. A shell may have gaps between its marks, so its centre is a mean and needn't be a level. Weight in a distant band can pull a mark far out, and the centre too.", "Densities of states are of both spins, and are converged to about 5%, except beside narrow peaks and in dips. Those at the Fermi level are averaged over about 0.1 eV, so beside a steep edge they take in its tail.", "The rest of the states lies in shells that aren't named, such as most elements' outer s, or in no orbital, as between the atoms. Most metals' empty p shells aren't projected on, so their neighbours' counts and shares take in part of that weight.", "These states are calculated without spin–orbit coupling, which would split Au 5d and Sn 5p."], "values": {"filled_shells": {"Ag 4d": {"electrons_per_atom": 9.8, "centre_eV": -4.75, "lower_mark_eV": -6.0, "upper_mark_eV": -3.4}, "Au 5d": {"electrons_per_atom": 9.7, "centre_eV": -4.73, "lower_mark_eV": -6.2, "upper_mark_eV": -3.2}, "Sn 5s": {"electrons_per_atom": 1.7, "centre_eV": -7.17, "lower_mark_eV": -9.8, "upper_mark_eV": -1.7}, "Sn 5p": {"electrons_per_atom": 2.8, "centre_eV": -3.54, "lower_mark_eV": -7.0, "upper_mark_eV": -0.5}}, "states_at_the_fermi_level_per_eV_per_atom": 0.33, "mean_states_per_eV_per_atom_in_ranges_from_the_fermi_level": {"−1.5 to 0 eV": 0.33, "−0.3 to 0 eV": 0.34, "0 to 0.3 eV": 0.32, "0 to 1.5 eV": 0.31}, "shares_at_the_fermi_level_percent": {"Sn 5p": 47, "Au 5d": 11, "Sn 5s": 7, "Ag 4d": 5, "the rest": 29}, "states_at_the_fermi_level_per_eV_per_atom_of_its_element": {"Ag 4d": 0.055, "Au 5d": 0.087, "Sn 5s": 0.079, "Sn 5p": 0.54}}, "structure": {"cell": {"a": 11.701, "b": 3.851, "c": 6.673, "beta": 109.57}, "sites": [["Ag", "4i", 0.4179, 0, 0.2753], ["Au", "2a", 0, 0, 0], ["Au", "4i", 0.1182, 0, 0.4343], ["Sn", "4i", 0.3033, 0, 0.8208]], "relaxed_in": "r²SCAN", "starting_structure": "a calculated one from the Alexandria database"}, "ground_state": {"method": "r²SCAN", "program": "our DFT code", "energy_above_hull_meV_per_atom": 88, "magnetic_order": "none"}, "notes_on_the_results": {"notes": ["Within 1.5 eV of the Fermi level the density of states, per eV and atom and averaged over about 0.1 eV, is highest (0.38) at −1.30 eV. Within 1.5 eV of the Fermi level it is lowest (0.26) at −0.90 eV."]}, "run_times": {"this_property": ["Our DFT code, r²SCAN single point with density of states (7 atoms, 600 k-points, 3,564-point k-mesh for the density of states): 45 s on 16 vCPUs (AMD EPYC)."]}}